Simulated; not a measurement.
{"formula": "Mg5PdAg4", "space_group": "P4/mmm", "property": "relaxed structure and formation energy", "method": {"name": "r²SCAN", "program": "dft", "known_error": "On alloys and other crystals with few anions or none in our tests, it missed measured formation enthalpies by 0.05 eV per atom and volumes by 1.5% on average. Its competing phases and elements may have used any of our builds. Put on one zero, their energies agreed within 0.13 meV per atom in nine of ten, but about one magnetic run in fifty ended in another state."}, "notes": ["A learned potential took the relaxation's first steps, and DFT finished it. No distortion of lower symmetry was looked for, except any that an order of spins or orbitals brings, so the crystal may be unstable against one.", "The hull is built from a list of measured and predicted phases of these elements, in the same method. Most of those were relaxed by a learned potential and then loosely by DFT, which in a few left the potential's cell as it was.", "In our tests the cohesive energies of 22 transition metals missed by 0.4 eV per atom on average, and a compound carries its elements' errors in proportion.", "The states at the Fermi level are averaged over about 0.1 eV.", "A label such as Mg1 counts that element's sites, in the structure's order.", "The formation energy is relative to hcp Mg, fcc Pd (ferromagnetic in r²SCAN, unlike the real metal; the moments lower that metal by about 10 meV per Pd atom) and fcc Ag.", "Our list of phases has no other structure of this formula, so none was compared."], "structure": {"cell": {"a": 3.237, "c": 16.768}, "sites": [["Mg", "1a", 0, 0, 0], ["Mg", "2g", 0, 0, 0.2045], ["Mg", "2g", 0, 0, 0.4095], ["Pd", "1d", 0.5, 0.5, 0.5], ["Ag", "2h", 0.5, 0.5, 0.1018], ["Ag", "2h", 0.5, 0.5, 0.3069]], "relaxed_in": "r²SCAN", "before_relaxation": {"source": "a calculated one from the Alexandria database", "space_group": "P4/mmm", "cell": {"a": 3.304, "c": 16.525}, "sites": [["Mg", "1a", 0, 0, 0], ["Mg", "2g", 0, 0, 0.2029], ["Mg", "2g", 0, 0, 0.4084], ["Pd", "1d", 0.5, 0.5, 0.5], ["Ag", "2h", 0.5, 0.5, 0.1013], ["Ag", "2h", 0.5, 0.5, 0.3052]]}}, "values": {"formation_energy_eV_per_atom": -0.312, "energy_above_hull_meV_per_atom": 1, "cohesive_energy_eV_per_atom": 2.73, "band_gap_eV": 0.0, "states_at_fermi_level_per_eV_per_atom": 0.3, "unenhanced_sommerfeld_coefficient_mJ_per_K2_per_mol_of_atoms": 0.72, "density_g_per_cm3": 6.23, "volume_Å3_per_atom": 17.57, "magnetic_order": "none", "dimensions_of_bonding": 3, "is_polar": false, "nearest_neighbours_Å": {"Mg–Pd": 2.75, "Mg–Ag": 2.86}, "neighbours": {"Mg1": "8 Ag at 2.86 Å and 4 Mg at 3.24 Å", "Mg2": "8 Ag at 2.86 Å and 4 Mg at 3.24 Å", "Mg3": "4 Pd at 2.75 Å, 4 Ag at 2.86 Å and 5 Mg (1 at 3.04 and 4 at 3.24 Å)", "Pd": "8 Mg at 2.75 Å, 4 Pd at 3.24 Å and 2 Ag at 3.24 Å", "Ag1": "8 Mg at 2.86 Å and 4 Ag at 3.24 Å", "Ag2": "8 Mg at 2.86 Å, 4 Ag at 3.24 Å and 1 Pd at 3.24 Å"}, "lowest_mixture_of_other_formulas": [{"formula": "Mg3PdAg2", "space_group": "P4/mmm", "share_of_atoms": 0.6, "formation_energy_eV_per_atom": -0.381, "structure_is_from": "Alexandria"}, {"formula": "MgAg", "space_group": "Pm-3m", "share_of_atoms": 0.4, "formation_energy_eV_per_atom": -0.211, "structure_is_from": "the Materials Project"}], "energy_above_that_mixture_meV_per_atom": 1}, "notes_on_the_results": {"notes": ["The relaxed crystal is itself among the listed phases, one from Alexandria.", "No lower state came from starting with parallel spins."]}, "run_times": {"relaxation_and_ground_state": ["The learned potential PET-MAD, first guess at the structure, which DFT may not use (10 atoms): 9 s on 4 vCPUs (AMD EPYC).", "r²SCAN single point, 5 runs (10 atoms): from 10 s (50 k-points, spin-polarised) to 20 s (256 k-points, spin-polarised, light settings) on 4 vCPUs (AMD EPYC), summing to 74 s.", "r²SCAN relaxation, 2 runs (10 atoms): 6 s (256 k-points, 5 steps) and 10 s (484 k-points, 6 steps) on 16 vCPUs (AMD EPYC).", "r²SCAN single point with band energies (10 atoms, 288 k-points, bands at 141 k-points): 9 s on 16 vCPUs (AMD EPYC).", "Together these used 12 vCPU-minutes."]}}